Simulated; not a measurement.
{"formula": "Ca2Pd3Au3", "space_group": "Pmmm", "property": "optical response and colour of a metal", "method": {"name": "r²SCAN", "program": "dft", "known_error": "In our tests on 21 metals, its reflectance near 633 nm missed the measured one by 4 percentage points in the median, but by 19 to 28 in copper, TiN and AuAl₂, and in an earlier test by 38 in VN."}, "notes": ["The spectrum is that of independent particles, without local fields or spin–orbit coupling. The free electrons' damping isn't calculated, but taken as 0.1 eV. The transitions between bands are smeared by 0.1 eV, and their lifetimes, which would smooth peaks and dips, are left out.", "A reflectance is a flat surface's at normal incidence, and the colour is that of its mirror reflection in daylight. They and ε are means over polarisations. The film is free-standing and has that mean ε, and the sunlight is AM1.5G. The sphere is far smaller than the wavelength, and a value for a range is a mean over photon energy.", "r²SCAN puts the filled d bands of Au too high, so any transitions from them begin too low, in a true metal by some tenths of an eV.", "The lowest plasmon is taken as the first energy at which ε₁ rises through zero with an ε₂ under 2, or under 5 if that zero is sharp."], "values": {"unscreened_plasma_energy_of_free_electrons_eV": 4.64, "least_unscreened_plasma_energy_over_polarisations_eV": 4.49, "polarisation_of_plasmon_and_onset": "none, as they are those of the mean ε", "lowest_plasmon_eV": null, "interband_onset_eV": null, "reflectance_percent": {"450 nm": 49, "550 nm": 49, "633 nm": 57, "650 nm": 59}, "permittivity_at_633_nm": {"ε1": -5.1, "ε2": 15}, "interband_ε2": {"0.5 eV": 23, "0.75 eV": 19, "1 eV": 32, "1.25 eV": 37, "1.5 eV": 30, "2 eV": 14, "3 eV": 11, "5 eV": 4.9}, "plasmonic_quality_−ε1/ε2_at_633_nm": 0.35, "colour_CIELAB": {"L*": 76, "a*": 4, "b*": 2, "C*": 4}, "sunlight_absorbed_by_an_opaque_piece_percent": 41, "daylight_through_a_10_nm_film_percent": 31, "width_of_hyperbolic_range_eV": 0.0, "absorption_of_a_small_sphere_in_water_um2_per_um3": {"400 to 700 nm": 19, "700 to 1350 nm": 4.7}, "mean_interband_ε2_from_800_to_2500_nm": 28}, "structure": {"cell": {"a": 4.167, "b": 4.245, "c": 8.115}, "sites": [["Ca", "2q", 0, 0, 0.2432], ["Pd", "1b", 0.5, 0, 0], ["Pd", "1d", 0.5, 0, 0.5], ["Pd", "1e", 0, 0.5, 0], ["Au", "1g", 0, 0.5, 0.5], ["Au", "2t", 0.5, 0.5, 0.2441]], "relaxed_in": "r²SCAN", "starting_structure": "a calculated one from the Alexandria database"}, "ground_state": {"method": "r²SCAN", "program": "dft", "energy_above_hull_meV_per_atom": 8, "magnetic_order": "none"}, "notes_on_the_results": {"notes": ["The free electrons' plasma energy is 4.64 eV (4.9 along a, 4.5 along b and 4.5 along c). The mean ε₁ first rises through zero at 0.82 eV, but with an ε₂ of 25 that is too damped to count as a plasmon. The mean ε has no plasmon up to 24 eV.", "Up to 8 eV, the mean ε₂ of the transitions between bands has a local peak of 37 at 1.2 eV. It is already over 1 at 0.3 eV, the lowest energy that is looked at, so no onset is given.", "At 633 nm, depending on the polarisation, it reflects 59% along a, 57% along b and 56% along c, a contrast of 3 points.", "The absorption of a small sphere of it in water has no strong, clear peak between 0.5 and 5 eV, but rises to 91 μm² per μm³ by 5 eV. The sphere's plasmon needs ε₁ near −3.5 and a small ε₂.", "From 6.65 eV to 7.28 eV, ε₁ is negative for one polarisation and positive for another, and that is the widest of several such stretches. But to count as hyperbolic it has to be larger in size than ε₂ in both, and no such range is 0.05 eV wide. Within that stretch it comes nearest at 6.96 eV, where ε is −0.28 + 3.2i along a, 0.38 + 3.4i along b and −0.72 + 2.6i along c."]}, "run_times": {"this_property": ["r²SCAN single point with independent-particle optics (8 atoms, 450 k-points, 225-point k-mesh for the optics, 134 bands, k·p interpolation between the k-points): 88 s on 4 vCPUs (AMD EPYC)."]}}